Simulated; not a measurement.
{"formula": "Ca8Mg2Pt", "space_group": "C2/m", "property": "relaxed structure and formation energy", "method": {"name": "r²SCAN", "program": "dft", "known_error": "On alloys and other crystals with few anions or none in our tests, it missed measured formation enthalpies by 0.05 eV per atom and volumes by 1.5% on average. Its competing phases and elements may have used any of our builds. Put on one zero, their energies agreed within 0.13 meV per atom in nine of ten, but about one magnetic run in fifty ended in another state."}, "notes": ["A learned potential took the relaxation's first steps, and DFT finished it. No distortion of lower symmetry was looked for, except any that an order of spins or orbitals brings, so the crystal may be unstable against one.", "The values with spin–orbit coupling rest on a further run, with no atom moved. All the others leave it out.", "The hull is built from a list of measured and predicted phases of these elements, in the same method. Most of those were relaxed by a learned potential and then loosely by DFT, which in a few left the potential's cell as it was.", "In our tests the cohesive energies of 22 transition metals missed by 0.4 eV per atom on average, and a compound carries its elements' errors in proportion.", "The states at the Fermi level are averaged over about 0.1 eV.", "A label such as Ca1 counts that element's sites, in the structure's order.", "The formation energy is relative to fcc Ca, hcp Mg and fcc Pt.", "Our list of phases has no other structure of this formula, so none was compared."], "structure": {"cell": {"a": 19.445, "b": 5.695, "c": 7.212, "beta": 110.12}, "sites": [["Ca", "4i", 0.0912, 0, 0.4099], ["Ca", "4i", 0.1391, 0, 0.9515], ["Ca", "4i", 0.2913, 0, 0.7146], ["Ca", "4i", 0.4844, 0, 0.2121], ["Mg", "4i", 0.3186, 0, 0.2749], ["Pt", "2a", 0, 0, 0]], "relaxed_in": "r²SCAN", "before_relaxation": {"source": "a calculated one from the Alexandria database", "space_group": "C2/m", "cell": {"a": 19.429, "b": 5.613, "c": 7.238, "beta": 109.4}, "sites": [["Ca", "4i", 0.0921, 0, 0.4137], ["Ca", "4i", 0.1414, 0, 0.9532], ["Ca", "4i", 0.2917, 0, 0.7113], ["Ca", "4i", 0.4825, 0, 0.2112], ["Mg", "4i", 0.3167, 0, 0.2725], ["Pt", "2a", 0, 0, 0]]}}, "values": {"formation_energy_eV_per_atom": -0.213, "energy_above_hull_meV_per_atom": 59, "cohesive_energy_eV_per_atom": 2.56, "band_gap_eV": 0.0, "states_at_fermi_level_per_eV_per_atom": 1.01, "unenhanced_sommerfeld_coefficient_mJ_per_K2_per_mol_of_atoms": 2.38, "density_g_per_cm3": 2.5, "volume_Å3_per_atom": 34.08, "magnetic_order": "none", "formation_energy_with_spin_orbit_eV_per_atom": -0.206, "band_gap_with_spin_orbit_eV": 0.0, "states_at_fermi_level_with_spin_orbit_per_eV_per_atom": 0.97, "dimensions_of_bonding": 3, "is_polar": false, "nearest_neighbours_Å": {"Ca–Pt": 2.84, "Ca–Mg": 3.39}, "neighbours": {"Ca1": "1 Pt at 2.88 Å, 7 Ca at 3.52 to 3.94 Å and 2 Mg at 3.69 Å", "Ca2": "1 Pt at 2.84 Å, 3 Mg (1 at 3.47 and 2 at 3.52 Å) and 7 Ca at 3.65 to 3.89 Å", "Ca3": "4 Mg (1 at 3.39, 2 at 3.58 and 1 at 3.89 Å) and 10 Ca at 3.67 to 4.21 Å", "Ca4": "2 Pt at 3.29 Å, 8 Ca at 3.32 to 4.21 Å and 1 Mg at 3.41 Å", "Mg": "10 Ca at 3.39 to 3.89 Å", "Pt": "8 Ca (2 at 2.84, 2 at 2.88 and 4 at 3.29 Å) [distorted cube]"}, "lowest_mixture_of_other_formulas": [{"formula": "Ca5Pt", "space_group": "Pnma", "share_of_atoms": 0.545, "formation_energy_eV_per_atom": -0.432, "structure_is_by_analogy": true}, {"formula": "CaMg2", "space_group": "P6_3/mmc", "share_of_atoms": 0.273, "formation_energy_eV_per_atom": -0.131, "structure_is_from": "the Materials Project"}, {"formula": "Ca", "share_of_atoms": 0.182}], "energy_above_that_mixture_meV_per_atom": 59}, "notes_on_the_results": {"notes": ["No lower state came from starting with parallel or opposed spins."]}, "run_times": {"relaxation_and_ground_state": ["The learned potential PET-MAD, first guess at the structure, which DFT may not use (11 atoms): 14 s on 4 vCPUs (AMD EPYC).", "r²SCAN single point, 2 runs (11 atoms): 15 s (100 k-points, light settings) and 23 s (24 k-points, spin-polarised) on 4 vCPUs (AMD EPYC).", "r²SCAN single point, 9 runs (11 atoms): from 11 s (243 k-points) to 43 s (100 k-points, spin-polarised, light settings) on 16 vCPUs (AMD EPYC), summing to 3.3 min.", "r²SCAN relaxation (11 atoms, 120 k-points, 5 steps): 13 s on 16 vCPUs (AMD EPYC).", "r²SCAN single point with band energies (11 atoms, 144 k-points, bands at 164 k-points): 22 s on 16 vCPUs (AMD EPYC).", "r²SCAN single point with density of states (11 atoms, 48 k-points, 384-point k-mesh for the density of states): 19 s on 16 vCPUs (AMD EPYC).", "r²SCAN+SOC single point with density of states (11 atoms, 48 k-points, 384-point k-mesh for the density of states): 45 s on 16 vCPUs (AMD EPYC).", "Together these used 82 vCPU-minutes."]}}